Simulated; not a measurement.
{"formula": "Ti5Rh4Ir", "space_group": "P4/mmm", "property": "magnetic ground state among collinear orders", "method": {"name": "r²SCAN", "program": "dft", "known_error": "On metals with no moment on V to Ni or in an f shell in our tests, it told rightly whether a magnet has a net moment or is an antiferromagnet in 4 of 7, gave moments to 7 of 18 that have no magnetic order, and made weak magnets' moments several times too large. Its competing phases and elements may have used any of our builds. Put on one zero, their energies agreed within 0.13 meV per atom in nine of ten, but about one magnetic run in fifty ended in another state."}, "notes": ["The moments are spins alone, and a site's is that within a sphere whose radius is about 0.4 of its atom's shortest bond.", "A label such as Ti2 counts that element's sites, in the structure's order.", "The values with spin–orbit coupling rest on a further run, with no atom moved and the spins started along c. All the others leave it out."], "caution": "Some of these results are doubtful; see the notes after them.", "values": {"magnetic_order": "ferromagnetic", "kind_of_order_is_decided_in_this_method": false, "net_moment_μB_per_formula_unit": 1.02, "magnetisation_T": 0.081, "site_moments_μB": {"Ti2": 0.45, "Ti3": -0.03}, "spin_polarisation_at_fermi_level_percent": -1, "with_spin_orbit": {"sizes_of_spin_moments_μB": {"Ti": {"from": 0.03, "to": 0.44}}, "net_spin_moment_μB_per_formula_unit": 0.91}, "without_it_on_the_same_k_points": {"sizes_of_spin_moments_μB": {"Ti": {"from": 0.03, "to": 0.44}}, "net_spin_moment_μB_per_formula_unit": 0.9}, "list_of_orders": [{"order": "parallel spins", "energy_meV_per_magnetic_atom": 0}, {"order": "spins opposed in none of the Ti2–Ti2 pairs at 6.82 Å and all at 10.27 Å", "energy_meV_per_magnetic_atom": 0.3}, {"order": "spins opposed in all of the Ti2–Ti2 pairs at 6.82 Å and all at 10.27 Å", "energy_meV_per_magnetic_atom": 2.1}, {"order": "spins opposed in all of the Ti2–Ti2 pairs at 6.82 Å and none at 10.27 Å", "energy_meV_per_magnetic_atom": 3.4}]}, "structure": {"cell": {"a": 2.941, "c": 17.082}, "sites": [["Ti", "1a", 0, 0, 0], ["Ti", "2g", 0, 0, 0.1995], ["Ti", "2g", 0, 0, 0.3995], ["Rh", "2h", 0.5, 0.5, 0.095], ["Rh", "2h", 0.5, 0.5, 0.3028], ["Ir", "1d", 0.5, 0.5, 0.5]], "relaxed_in": "r²SCAN", "starting_structure": "a calculated one from the Alexandria database"}, "ground_state": {"method": "r²SCAN", "program": "dft", "energy_above_hull_meV_per_atom": 24}, "notes_on_the_results": {"notes": ["By their coarse meshes of k-points, the list's energies can be several meV off.", "The polarisation is averaged over about 0.1 eV, and is negative since it favours the minority spin.", "The magnetic order is undecided, since the lowest states are too close to rank with confidence. One of them has opposed spins and no net moment, and the values are for another. DFT often gives a metal weak moments that the real one lacks, so this one's may not be real.", "No state is clearly lower than this one, of those found from 15 collinear starts. The list's distances and energies, per magnetic atom, are from rougher runs with fewer k-points, on the structure relaxed from parallel spins. With the full k-points, and relaxed only where that promised a gain, the best other state lies 0.3 meV per magnetic atom lower. That is so slight that parallel spins are shown by convention. The list leaves out the state without moments, which lies at +11.5. The atoms that count as magnetic here are 2/5 of the Ti."]}}